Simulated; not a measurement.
{"formula": "Sn2MoF8", "space_group": "P-1", "property": "orbital make-up of the electronic states", "method": {"name": "r²SCAN+U+rVV10 (U = 2.7 eV on Mo), with Löwdin's projections of the states", "program": "our DFT code", "known_error": "In our tests on eleven compounds of Cr to Ni, VASP's U, which acts on other orbitals than our DFT code's, gave the d states 1 to 9 points more of the valence edge, in one made the lowest empty state another band's, and moved the d states' centre up by up to 0.4 eV and the anion's p down by up to 0.6 in the five where those were compared, while another choice of orbitals often changes a share by 10 to 60% of itself."}, "notes": ["Our DFT code projects the states on free atoms' orbitals, made orthogonal by Löwdin's method, and our own script averages over energy, so counts and shares are approximate.", "A shell's centre is the mean energy of the middle 80% of its filled states, over all its element's atoms, and its marks are the means around their 10% and 90% points. Its count includes its share of the bonds, so a formally empty shell has one too.", "What a shell has below the lowest energy that is counted, as in the 2s bands of N, O and F, is left out, so its count can be short.", "Energies are from the valence-band top, and states are counted down to −12 eV, or −17 for Sn 5s. A shell may have gaps between its marks, so its centre is a mean and needn't be a level. Weight in a distant band can pull a mark far out, and the centre too.", "The U lowers the filled states of the shell that it acts on and raises the empty ones, so these figures depend on its size.", "The shares of the highest filled and the lowest empty state are means over any states that are degenerate with them. Those within 0.3 eV can differ, since a flatter band nearby can outweigh that state.", "The rest of the states lies in shells that aren't named, such as most elements' outer s, or in no orbital, as between the atoms. Most metals' empty p shells aren't projected on, so their neighbours' counts and shares take in part of that weight.", "These states are calculated without spin–orbit coupling, which would split Sn 5p.", "The remaining notes are on the crystal's structure and ground state.", "r²SCAN+U+rVV10 can choose the wrong magnetic order, or give one to a crystal that really has none.", "With a U, an order of the d orbitals can distort a crystal far more than it really does."], "caution": "The crystal's structure or ground state is in some doubt; see the notes after the results.", "structure": {"cell": {"a": 5.09, "b": 5.304, "c": 6.807, "alpha": 74.56, "beta": 70.3, "gamma": 87.02}, "sites": [["Sn", "2i", 0.3154, 0.3974, 0.3339], ["Mo", "1a", 0, 0, 0], ["F", "2i", 0.1085, 0.7044, 0.5095], ["F", "2i", 0.1707, 0.6501, 0.0801], ["F", "2i", 0.2403, 0.1407, 0.1182], ["F", "2i", 0.2859, 0.0992, 0.7183]], "relaxed_in": "r²SCAN+U+rVV10 (U = 2.7 eV on Mo)", "starting_structure": "a calculated one from the Alexandria database"}, "values": {"filled_shells": {"Sn 5s": {"electrons_per_atom": 1.7, "centre_eV": -3.15, "lower_mark_eV": -7.6, "upper_mark_eV": -0.4}, "Sn 5p": {"electrons_per_atom": 0.8, "centre_eV": -3.75, "lower_mark_eV": -6.3, "upper_mark_eV": -0.5}, "Mo 4d": {"electrons_per_atom": 3.4, "centre_eV": -3.94, "lower_mark_eV": -6.7, "upper_mark_eV": -0.2}, "F 2p": {"electrons_per_atom": 5.6, "centre_eV": -4.37, "lower_mark_eV": -6.3, "upper_mark_eV": -2.9}}, "shares_within_0.3_eV_of_the_valence_band_top_percent": {"Mo 4d": 39, "F 2p": 37, "Sn 5s": 16, "Sn 5p": 5, "the rest": 2}, "shares_within_0.3_eV_of_the_conduction_band_bottom_percent": {"Mo 4d": 74, "F 2p": 21, "Sn 5p": 2, "the rest": 3}, "shares_of_the_highest_filled_state_percent": {"F 2p": 42, "Mo 4d": 42, "Sn 5s": 11, "Sn 5p": 3, "the rest": 2}, "shares_of_the_lowest_empty_state_percent": {"Mo 4d": 74, "F 2p": 17, "Sn 5p": 7, "the rest": 2}, "other_spins_edge_below_the_valence_band_top_eV": 0.26, "other_spins_edge_above_the_conduction_band_bottom_eV": 1.05, "top_and_bottom_have_opposite_spins": false}, "ground_state": {"method": "r²SCAN+U+rVV10", "program": "our DFT code", "energy_above_hull_meV_per_atom": 75, "magnetic_order": "ferromagnetic", "kind_of_order_is_decided_in_this_method": false}, "notes_on_the_results": {"notes": ["The remaining notes are on the crystal's structure and ground state.", "The crystal's relaxation began in space group C2/m with 11 atoms in the primitive cell, and didn't keep that symmetry.", "Started from a learned potential's guess instead, DFT relaxes the crystal into another form, with space group P-1 and 14.43 Å³ per atom, which is 14 meV per atom lower, and which the energy above the hull doesn't count.", "The magnetic order is undecided, since the lowest states are too close to rank with confidence.", "The gap depends on the order: in r²SCAN+U+rVV10 and on the same k-points, another state, with opposed spins and no net moment, has a gap that is 0.16 eV wider.", "The electrons with a U may settle in several states, and this is the lowest that a search found in this cell.", "The gap in r²SCAN+U+rVV10 may be too narrow, but a U on Mo or W can also open a gap in a crystal that is really a metal."]}, "run_times": {"this_property": ["Our DFT code, r²SCAN+U+rVV10 single point with density of states (11 atoms, 120 k-points, 1,188-point k-mesh for the density of states, spin-polarised): 69 s on 16 vCPUs (AMD EPYC)."]}}